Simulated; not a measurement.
{"formula": "CoNi3Cu2", "space_group": "P-3m1", "property": "Bader charges", "method": {"name": "r²SCAN, with Bader's analysis of the density", "program": "our DFT code", "known_error": "In our tests on over 100 crystals, our DFT code's and VASP's mean charges of an element differed by 0.01 e in the median, and by about 0.3 e at most, in perchlorates, where our DFT code's match a calculation with all the electrons."}, "notes": ["A Bader charge is not an oxidation state: in a salt it's usually smaller, and in an alloy it also counts how the atoms share the space.", "Our own script averages the atoms' charges, and gives any maximum of the density on a bond between two like atoms of a non-metal or metalloid to those atoms.", "Electrons between the atoms, as in an electride, count as an atom's unless the density has a maximum there.", "The remaining notes are on the crystal's structure and ground state.", "r²SCAN puts the magnetic metals Cr, Fe and Co too low in energy beside many of their compounds, so one that has been made can seem unstable, most of all where that element is among its competing phases.", "r²SCAN can give a metal moments that are too large, or that the real one lacks, and can choose the wrong order."], "caution": "The crystal's structure or ground state is in some doubt; see the notes after the results.", "structure": {"cell": {"a": 4.957, "c": 6.147}, "sites": [["Co", "2d", "1/3", "2/3", 0.3424], ["Ni", "6i", 0.167, 0.833, 0.6628], ["Cu", "1a", 0, 0, 0], ["Cu", "3e", 0.5, 0, 0]], "relaxed_in": "r²SCAN", "starting_structure": "a calculated one from the Alexandria database"}, "values": {"mean_charges_e": {"Co": 0.23, "Ni": -0.08, "Cu": 0.0}, "mean_basin_volumes_Å3": {"Co": 10.6, "Ni": 11.0, "Cu": 11.0}}, "ground_state": {"method": "r²SCAN", "program": "our DFT code", "energy_above_hull_meV_per_atom": 59, "magnetic_order": "ferromagnetic", "kind_of_order_is_decided_in_this_method": false}, "notes_on_the_results": {"notes": ["The remaining notes are on the crystal's structure and ground state.", "The magnetic order is undecided, since the lowest states are too close to rank with confidence."]}, "run_times": {"this_property": ["Our DFT code, r²SCAN single point with Bader charges (12 atoms, 800 k-points, spin-polarised): 88 s on 16 vCPUs (Intel Xeon)."]}}